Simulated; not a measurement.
{"material": "amorphous SiO₂/largely crystalline HfO₂ with an oxide layer of 50% Mg and 50% Y", "family": "dipole layers between amorphous silica and largely crystalline hafnia", "design": {"dopant": "Mg", "codopant": "Y", "share": 50}, "added_cations_1e14_per_cm2": {"Mg": 3.63, "Y": 3.63}, "method": "Learned potentials made this structure. NEP89 quenched the two films, and PET-MAD relaxed them, and then, with every mass set to 25 u, melted the middle of the stack at 5000 K, held it at 3200 K for 4.5 ps, cooled it to 1400 K in 9 ps and then to 100 K, and relaxed it. r²SCAN at 500 eV (PAW, Γ point, dipole correction) then relaxed it for up to 12 steps, towards 0.12 eV/Å. Atoms tagged 0 stayed where the potentials put them, and those tagged 2 moved as one body. The undoped stacks' and crystalline oxides' values were calculated beforehand in the DFT code, with the same PAW files. A threshold shift is the vacuum step of a blank, which is the same stack with a layer of HfO₂, less this stack's.", "check_against_measurements": "This method missed its check: for six elements, differences between mean shifts were 0.32 V off, where 0.25 was allowed and predicting no change gives 0.44. That supports a large change's direction, and not its size. The other quantities are unchecked. Measured with Y alone, in other stacks: −0.14 V for 0.1 nm of its oxide, and −0.22 V for 0.7 nm (Zheng et al., IEEE Transactions on Electron Devices, 2022).", "limits": "There is no silicon channel, gate metal or fixed charge, and the layer was put at the interface by hand. The potentials have no explicit long-range electrostatics. PET-MAD's energies favour large dipoles more than r²SCAN's do, so it probably exaggerates differences between layers. The slab's free faces can set its gap. The melt's height is fixed by an assumed volume for each oxide, which the added thickness mostly repeats.", "note": "This is one small glass. Its step scatters from glass to glass by 0.6 to 1.2 V, depending on the layer, so only the mean of many is a prediction. A state's shares are as the DFT code divides it among the atoms, and another division would give other shares.", "zero_of_the_shifts": "The blank only adds HfO₂ to HfO₂, which should shift nothing, yet its vacuum step lies 0.26 ± 0.05 V from that of the stack with no layer, for an unknown cause. So the zero of these shifts is unsure by about that much, and those from the blank were mostly more negative than the measured ones.", "threshold_shift_of_all_cells_V": {"mean": -0.422, "standard_error": 0.072, "cells": 128, "mean_from_the_stack_with_no_layer": -0.158}, "r2SCAN": {"vacuum_step_hafnia_less_silica_eV": -1.521, "slab_gap_eV": 4.072, "highest_filled_state_shares": {"Si": 0.04, "O": 0.94, "Hf": 0.0, "Y": 0.0, "Mg": 0.01}, "lowest_empty_state_shares": {"Si": 0.0, "O": 0.39, "Hf": 0.6, "Y": 0.0, "Mg": 0.0}, "threshold_shift_V": -0.005, "largest_force_left_eV_per_angstrom": 0.453, "dopants": {"Mg": {"effective_coordination_number": 3.55, "oxygen_bond_angstrom": 2.003, "share_of_its_oxygens_on_Si": 0.38, "share_of_its_oxygens_on_Hf": 0.69}, "Y": {"effective_coordination_number": 5.37, "oxygen_bond_angstrom": 2.293, "share_of_its_oxygens_on_Si": 0.25, "share_of_its_oxygens_on_Hf": 0.7}}, "Si_O_Si_bridges": 41, "oxygens_on_one_Si": 14, "O_O_bonds": 0}, "structure_from_the_learned_potentials": {"cell_angstrom": [10.5, 10.5, 29.0], "elements": "Si Si O O Si O Si O Si Si O O O O O O Si O O Si O O Si O O O O O Si O O O O Si O O Si Si O O Si O Si Si O O Si Si O O O O O O Si O O O O O O O Si O O Si O Si Si O O Si O O O Hf Hf O Hf Hf O Hf Hf O O O O O O Hf O O O O O O O O O Hf Hf O O O Hf Hf O O O Hf O O O O Hf O Hf O O Hf Hf O Hf Hf Hf Hf O O O O O Hf O Hf O O O O O Hf O O O Hf Y O O O Y O Y Mg Y O O O O O Mg Mg Mg O", "tags": "101011110001111000100001101100000001100111100011101010011100011000010001112212221112122122111221222121121112122221211122121121211122221121211122111111111111111111", "positions_angstrom": [[0.269, 6.569, 16.039], [3.743, 7.962, 6.382], [8.575, 9.956, 15.065], [6.683, 7.696, 8.277], [9.094, 6.657, 12.102], [1.205, 7.767, 9.741], [5.464, 9.974, 12.505], [2.698, 5.606, 9.42], [7.82, 4.75, 7.435], [2.595, 2.684, 7.712], [5.491, 1.182, 6.548], [8.669, 3.388, 12.467], [4.894, 5.871, 12.759], [3.978, 0.005, 12.963], [5.729, 10.088, 10.901], [7.615, 5.301, 8.954], [2.109, 6.927, 8.692], [10.08, 1.79, 8.548], [6.111, 6.904, 10.64], [6.416, 6.373, 9.162], [4.412, 10.348, 8.511], [3.906, 3.559, 8.031], [4.159, 0.345, 6.974], [6.629, 0.262, 13.348], [5.705, 8.336, 12.888], [9.396, 4.462, 7.272], [5.85, 3.481, 12.983], [4.14, 1.588, 10.58], [6.806, 7.455, 6.665], [1.114, 6.364, 7.56], [6.284, 1.548, 9.045], [2.072, 2.208, 9.148], [2.573, 7.153, 5.53], [4.028, 4.717, 9.152], [5.128, 5.672, 8.499], [0.111, 3.469, 10.594], [10.112, 8.145, 9.794], [6.64, 1.864, 7.48], [7.368, 5.939, 6.41], [3.277, 3.566, 12.882], [10.16, 3.818, 12.149], [9.469, 7.973, 12.9], [8.097, 0.588, 13.939], [9.496, 8.738, 6.737], [3.752, 9.564, 6.082], [1.523, 3.654, 7.038], [10.499, 10.411, 11.88], [0.588, 2.139, 9.799], [4.555, 4.311, 10.651], [0.493, 5.216, 5.342], [10.148, 5.466, 12.375], [6.892, 3.44, 7.202], [0.716, 3.242, 13.235], [9.544, 8.254, 8.298], [1.056, 6.641, 5.968], [9.178, 7.033, 10.526], [9.993, 9.525, 10.624], [9.223, 0.47, 12.739], [3.296, 7.754, 7.947], [2.926, 1.389, 6.821], [8.011, 1.134, 7.082], [0.85, 1.097, 11.089], [4.639, 4.263, 12.287], [10.473, 7.84, 5.785], [5.292, 7.533, 6.05], [9.605, 1.288, 7.054], [10.063, 10.273, 6.672], [5.114, 0.658, 9.786], [0.107, 3.94, 6.334], [7.954, 8.522, 6.195], [10.096, 2.412, 5.946], [6.06, 6.878, 12.23], [3.378, 2.294, 19.62], [5.923, 5.737, 19.779], [2.021, 3.987, 21.841], [8.741, 0.486, 23.223], [7.188, 2.159, 18.457], [4.739, 7.492, 21.647], [3.494, 0.488, 23.232], [6.155, 2.238, 22.122], [5.799, 7.7, 17.643], [10.174, 8.761, 14.554], [2.029, 2.326, 17.942], [9.992, 3.99, 21.636], [0.709, 2.209, 20.021], [9.99, 0.489, 21.64], [4.79, 2.242, 23.599], [6.041, 9.163, 19.94], [4.74, 0.492, 21.644], [0.908, 5.738, 22.122], [2.368, 2.604, 15.919], [8.38, 0.363, 18.036], [5.915, 2.263, 20.036], [9.989, 7.49, 21.637], [2.02, 7.49, 21.842], [3.47, 5.218, 15.25], [10.038, 2.241, 23.597], [7.598, 9.239, 23.646], [7.598, 5.734, 23.651], [6.93, 9.301, 18.196], [6.155, 9.238, 22.124], [0.769, 4.014, 18.155], [3.34, 4.128, 17.875], [2.347, 2.239, 23.658], [9.921, 7.358, 19.514], [9.98, 0.664, 19.486], [0.755, 5.808, 20.025], [2.348, 9.239, 23.657], [0.31, 1.229, 17.747], [3.492, 7.488, 23.234], [7.27, 0.488, 21.831], [4.74, 3.996, 21.647], [2.02, 0.488, 21.844], [3.284, 7.067, 17.671], [0.907, 2.238, 22.126], [5.802, 0.554, 18.028], [4.53, 7.425, 19.429], [3.459, 9.115, 19.46], [10.039, 9.235, 23.597], [8.744, 7.485, 23.223], [9.759, 3.914, 19.476], [7.597, 2.236, 23.645], [4.316, 0.476, 19.445], [2.044, 5.595, 18.436], [0.906, 9.238, 22.125], [2.003, 3.99, 14.616], [7.27, 3.988, 21.832], [0.778, 10.104, 15.659], [3.406, 5.734, 19.9], [3.005, 0.551, 17.866], [7.267, 7.486, 21.839], [3.492, 3.988, 23.233], [10.039, 5.736, 23.594], [8.743, 3.986, 23.221], [5.829, 3.646, 17.908], [0.536, 6.932, 17.681], [4.79, 5.739, 23.608], [8.406, 8.013, 18.424], [2.347, 5.739, 23.653], [4.605, 3.963, 19.55], [0.28, 9.257, 19.789], [8.768, 5.678, 19.54], [4.792, 9.241, 23.603], [6.153, 5.736, 22.13], [2.207, 9.132, 17.185], [8.204, 1.918, 14.889], [6.244, 5.347, 15.836], [7.55, 6.237, 12.655], [7.512, 3.99, 14.087], [3.622, 8.974, 15.592], [7.231, 5.673, 17.886], [3.077, 1.676, 12.063], [4.548, 7.045, 15.69], [8.416, 3.703, 17.869], [9.326, 7.164, 15.661], [0.994, 9.745, 12.982], [1.27, 7.596, 15.263], [0.601, 5.062, 15.646], [9.65, 0.756, 16.254], [4.683, 4.126, 16.348], [2.58, 9.814, 14.193], [8.623, 2.187, 19.888]]}, "structure_after_r2SCAN": {"cell_angstrom": [10.5, 10.5, 29.0], "elements": "Si Si O O Si O Si O Si Si O O O O O O Si O O Si O O Si O O O O O Si O O O O Si O O Si Si O O Si O Si Si O O Si Si O O O O O O Si O O O O O O O Si O O Si O Si Si O O Si O O O Hf Hf O Hf Hf O Hf Hf O O O O O O Hf O O O O O O O O O Hf Hf O O O Hf Hf O O O Hf O O O O Hf O Hf O O Hf Hf O Hf Hf Hf Hf O O O O O Hf O Hf O O O O O Hf O O O Hf Y O O O Y O Y Mg Y O O O O O Mg Mg Mg O", "tags": "101011110001111000100001101100000001100111100011101010011100011000010001112212221112122122111221222121121112122221211122121121211122221121211122111111111111111111", "positions_angstrom": [[0.45, 6.321, 15.504], [3.743, 7.962, 6.382], [8.491, 9.691, 15.101], [6.683, 7.696, 8.277], [9.023, 6.461, 11.964], [1.219, 7.793, 9.737], [5.457, 9.88, 12.454], [2.704, 5.607, 9.442], [7.82, 4.75, 7.435], [2.595, 2.684, 7.712], [5.491, 1.182, 6.548], [8.722, 3.06, 12.313], [4.876, 5.837, 12.706], [3.945, -0.144, 12.809], [5.769, 10.049, 10.868], [7.615, 5.301, 8.954], [2.109, 6.927, 8.692], [10.08, 1.79, 8.548], [6.062, 6.985, 10.587], [6.416, 6.373, 9.162], [4.412, 10.348, 8.511], [3.906, 3.559, 8.031], [4.159, 0.345, 6.974], [6.588, 0.162, 13.362], [5.758, 8.236, 12.877], [9.396, 4.462, 7.272], [5.762, 3.461, 13.174], [4.176, 1.586, 10.587], [6.806, 7.455, 6.665], [1.114, 6.364, 7.56], [6.284, 1.548, 9.045], [2.072, 2.208, 9.148], [2.573, 7.153, 5.53], [4.028, 4.717, 9.152], [5.128, 5.672, 8.499], [0.173, 3.486, 10.516], [10.106, 8.066, 9.765], [6.64, 1.864, 7.48], [7.368, 5.939, 6.41], [3.273, 3.573, 12.658], [10.187, 3.636, 12.075], [9.123, 7.852, 12.716], [8.051, 0.378, 13.995], [9.496, 8.738, 6.737], [3.752, 9.564, 6.082], [1.523, 3.654, 7.038], [10.417, 10.288, 11.745], [0.587, 2.12, 9.765], [4.694, 4.297, 10.604], [0.493, 5.216, 5.342], [10.012, 5.266, 12.406], [6.892, 3.44, 7.202], [0.799, 3.016, 13.08], [9.544, 8.254, 8.298], [1.056, 6.641, 5.968], [9.306, 6.812, 10.414], [9.777, 9.447, 10.534], [9.263, 0.209, 12.873], [3.296, 7.754, 7.947], [2.926, 1.389, 6.821], [8.011, 1.134, 7.082], [0.718, 1.019, 11.006], [4.69, 4.216, 12.228], [10.473, 7.84, 5.785], [5.292, 7.533, 6.05], [9.605, 1.288, 7.054], [10.063, 10.273, 6.672], [5.13, 0.642, 9.78], [0.107, 3.94, 6.334], [7.954, 8.522, 6.195], [10.096, 2.412, 5.946], [6.067, 6.798, 12.15], [4.183, 2.162, 19.079], [6.685, 5.66, 19.068], [2.84, 3.898, 21.114], [9.56, 0.397, 22.496], [7.9, 2.114, 17.64], [5.558, 7.402, 20.921], [4.313, 0.399, 22.506], [6.974, 2.148, 21.395], [6.429, 7.651, 16.959], [10.13, 8.541, 14.241], [2.764, 2.179, 17.502], [10.81, 3.901, 20.91], [1.481, 2.1, 19.313], [10.809, 0.4, 20.914], [5.609, 2.152, 22.872], [6.768, 9.169, 19.181], [5.559, 0.402, 20.918], [1.726, 5.649, 21.396], [2.882, 2.442, 15.401], [9.117, 0.313, 17.461], [6.741, 2.188, 19.3], [10.808, 7.4, 20.911], [2.839, 7.401, 21.116], [3.456, 5.253, 15.204], [10.857, 2.151, 22.87], [8.417, 9.15, 22.92], [8.416, 5.645, 22.925], [7.648, 9.262, 17.343], [6.974, 9.149, 21.398], [1.475, 3.886, 17.459], [4.01, 3.903, 17.305], [3.166, 2.149, 22.931], [10.654, 7.277, 18.823], [10.673, 0.578, 18.837], [1.516, 5.714, 19.289], [3.167, 9.15, 22.93], [1.136, 0.932, 17.135], [4.311, 7.399, 22.508], [8.088, 0.399, 21.104], [5.559, 3.906, 20.92], [2.839, 0.399, 21.118], [3.867, 7.157, 17.206], [1.726, 2.148, 21.399], [6.539, 0.486, 17.251], [5.254, 7.373, 18.778], [4.176, 9.082, 18.917], [10.858, 9.145, 22.87], [9.563, 7.395, 22.497], [10.462, 3.896, 18.742], [8.416, 2.146, 22.919], [5.161, 0.362, 18.773], [2.794, 5.489, 17.67], [1.725, 9.148, 21.399], [2.135, 3.884, 14.398], [8.089, 3.899, 21.105], [0.938, 9.708, 15.247], [4.173, 5.608, 19.16], [3.795, 0.476, 17.248], [8.086, 7.397, 21.112], [4.311, 3.899, 22.507], [10.858, 5.646, 22.867], [9.562, 3.896, 22.495], [6.456, 3.457, 17.083], [1.166, 6.815, 16.947], [5.608, 5.65, 22.882], [9.096, 8.08, 17.946], [3.166, 5.65, 22.927], [5.386, 3.858, 18.83], [1.112, 9.161, 19.037], [9.489, 5.638, 18.802], [5.61, 9.151, 22.876], [6.972, 5.646, 21.403], [2.684, 9.174, 16.957], [8.291, 1.736, 14.878], [6.542, 5.338, 15.282], [7.483, 5.981, 12.425], [7.715, 3.869, 13.963], [3.685, 8.731, 15.122], [7.91, 5.736, 17.144], [3.045, 1.594, 12.045], [4.899, 6.998, 15.189], [9.076, 3.72, 17.119], [9.425, 6.912, 15.533], [0.951, 9.444, 12.637], [1.118, 7.186, 14.291], [0.514, 4.775, 15.185], [10.22, 0.637, 15.822], [5.056, 3.935, 15.616], [2.505, 9.406, 13.806], [9.394, 2.18, 19.111]]}, "run_times": ["melt and quench of 2 cells with the learned potential PET-MAD, 64 runs (162 atoms): 3,751 to 5,517 s each on 4 vCPUs (AMD EPYC).", "r²SCAN relaxation, 128 runs (162 atoms): 134 to 1,151 s each on 16 vCPUs (AMD EPYC, Intel Xeon).", "HSE06 single point, 4 runs (162 atoms): 426 to 586 s each on 16 vCPUs (AMD EPYC)."]}